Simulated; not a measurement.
{"formula": "TlNiInBr6", "space_group": "P312", "property": "orbital make-up of the electronic states", "method": {"name": "r²SCAN+U+rVV10 (U = 2.4 eV on Ni), with Löwdin's projections of the states", "program": "our DFT code", "known_error": "In our tests on eleven compounds of Cr to Ni, VASP's U, which acts on other orbitals than our DFT code's, gave the d states 1 to 9 points more of the valence edge, in one made the lowest empty state another band's, and moved the d states' centre up by up to 0.4 eV and the anion's p down by up to 0.6 in the five where those were compared, while another choice of orbitals often changes a share by 10 to 60% of itself."}, "notes": ["Our DFT code projects the states on free atoms' orbitals, made orthogonal by Löwdin's method, and our own script averages over energy, so counts and shares are approximate.", "A shell's centre is the mean energy of the middle 80% of its filled states, over all its element's atoms, and its marks are the means around their 10% and 90% points. Its count includes its share of the bonds, so a formally empty shell has one too.", "Energies are from the valence-band top, and states are counted down to −12 eV, or −17 for Tl 6s, Tl 6p, In 5s, In 5p and Br 4p. A shell may have gaps between its marks, so its centre is a mean and needn't be a level. Weight in a distant band can pull a mark far out, and the centre too.", "The U lowers the filled states of the shell that it acts on and raises the empty ones, so these figures depend on its size.", "The shares of the highest filled and the lowest empty state are means over any states that are degenerate with them. Those within 0.3 eV can differ, since a flatter band nearby can outweigh that state.", "The rest of the states lies in shells that aren't named, such as most elements' outer s, or in no orbital, as between the atoms. Most metals' empty p shells aren't projected on, so their neighbours' counts and shares take in part of that weight.", "These states are calculated without spin–orbit coupling, which would split Br 4p, In 5p and Tl 6p.", "The remaining notes are on the crystal's structure and ground state.", "In our tests on five chlorides and bromides, the gap in r²SCAN with a U was up to 1.5 eV too narrow.", "r²SCAN+U+rVV10 can choose the wrong magnetic order, or give one to a crystal that really has none."], "structure": {"cell": {"a": 6.767, "c": 7.184}, "sites": [["Tl", "1a", 0, 0, 0], ["Ni", "1d", "1/3", "2/3", 0.5], ["In", "1f", "2/3", "1/3", 0.5], ["Br", "6l", 0.0133, 0.3741, 0.7098]], "relaxed_in": "r²SCAN+U+rVV10 (U = 2.4 eV on Ni)", "starting_structure": "a calculated one from the Alexandria database"}, "values": {"filled_shells": {"Tl 6s": {"electrons_per_atom": 2.0, "centre_eV": -3.39, "lower_mark_eV": -5.0, "upper_mark_eV": -0.3}, "Tl 6p": {"electrons_per_atom": 0.8, "centre_eV": null, "lower_mark_eV": null, "upper_mark_eV": -1.2}, "Ni 3d": {"electrons_per_atom": 8.3, "centre_eV": -3.68, "lower_mark_eV": -5.4, "upper_mark_eV": -1.9}, "In 5s": {"electrons_per_atom": 0.9, "centre_eV": -6.16, "lower_mark_eV": -13.9, "upper_mark_eV": -4.2}, "In 5p": {"electrons_per_atom": 1.5, "centre_eV": null, "lower_mark_eV": null, "upper_mark_eV": -2.1}, "Br 4p": {"electrons_per_atom": 5.4, "centre_eV": -1.96, "lower_mark_eV": -4.2, "upper_mark_eV": -0.8}}, "shares_within_0.3_eV_of_the_valence_band_top_percent": {"Br 4p": 72, "Tl 6s": 21, "Ni 3d": 4, "Tl 6p": 1, "the rest": 1}, "shares_within_0.3_eV_of_the_conduction_band_bottom_percent": {"Ni 3d": 77, "Br 4p": 16, "Tl 6p": 3, "In 5p": 1, "the rest": 2}, "shares_of_the_highest_filled_state_percent": {"Br 4p": 71, "Tl 6s": 24, "Ni 3d": 5, "the rest": 1}, "shares_of_the_lowest_empty_state_percent": {"Ni 3d": 73, "Br 4p": 13, "Tl 6p": 7, "In 5s": 3, "In 5p": 1, "the rest": 3}}, "ground_state": {"method": "r²SCAN+U+rVV10", "program": "our DFT code", "energy_above_hull_meV_per_atom": 41, "magnetic_order": "antiferromagnetic"}, "notes_on_the_results": {"notes": ["Part of Tl 6p lies far down, among the s bands, which pull its lower mark down to −14.6 eV, and can pull its centre too, which comes out at −4.47 eV, so neither is given as a value.", "Part of In 5p lies far down, among the s bands, which pull its lower mark down to −14.5 eV, and can pull its centre too, which comes out at −6.79 eV, so neither is given as a value."]}, "run_times": {"this_property": ["Our DFT code, r²SCAN+U+rVV10 single point with density of states (18 atoms, 5×5×5 k-mesh, 10×10×10 k-mesh for the density of states, spin-polarised): 15 min on 16 vCPUs (Intel Xeon)."]}}